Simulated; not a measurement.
{"formula": "TiCr2Si6", "space_group": "C222", "property": "orbital make-up of the electronic states", "method": {"name": "r²SCAN, with Löwdin's projections of the states", "program": "our DFT code", "known_error": "In our tests on 61 crystals, our DFT code and VASP agreed within 0.05 eV on a centre and 1 point on a share nine times in ten, but another choice of orbitals often changes a share by 10 to 60% of itself, and typically moves a centre by 0.1 eV, or by 0.3 for an early metal's d and 0.7 for a metal's p."}, "notes": ["Our DFT code projects the states on free atoms' orbitals, made orthogonal by Löwdin's method, and our own script averages over energy, so counts and shares are approximate.", "A shell's centre is the mean energy of the middle 80% of its filled states, over all its element's atoms, and its marks are the means around their 10% and 90% points. Its count includes its share of the bonds, so a formally empty shell has one too.", "Energies are from the Fermi level, and states are counted down to −17 eV. A shell may have gaps between its marks, so its centre is a mean and needn't be a level. Weight in a distant band can pull a mark far out, and the centre too.", "Densities of states are of both spins, and are converged to about 5%, except beside narrow peaks and in dips. Those at the Fermi level are averaged over about 0.1 eV, so beside a steep edge they take in its tail.", "The rest of the states lies in shells that aren't named, such as most elements' outer s, or in no orbital, as between the atoms. Most metals' empty p shells aren't projected on, so their neighbours' counts and shares take in part of that weight.", "The remaining notes are on the crystal's structure and ground state.", "r²SCAN puts the magnetic metals Cr, Fe and Co too low in energy beside many of their compounds, so one that has been made can seem unstable, most of all where that element is among its competing phases.", "r²SCAN can give a metal moments that are too large, or that the real one lacks, and can choose the wrong order."], "caution": "The crystal's structure or ground state is in some doubt; see the notes after the results.", "structure": {"cell": {"a": 4.531, "b": 7.785, "c": 6.354}, "sites": [["Ti", "2a", 0, 0, 0], ["Cr", "4k", 0.25, 0.25, 0.6619], ["Si", "4g", 0, 0.3368, 0], ["Si", "8l", 0.2443, 0.4165, 0.3366]], "relaxed_in": "r²SCAN", "starting_structure": "a calculated one from the Materials Project"}, "values": {"filled_shells": {"Ti 3d": {"electrons_per_atom": 3.3, "centre_eV": -2.14, "lower_mark_eV": -6.7, "upper_mark_eV": -0.3}, "Cr 3d": {"electrons_per_atom": 5.5, "centre_eV": -2.15, "lower_mark_eV": -5.7, "upper_mark_eV": -0.5}, "Si 3p": {"electrons_per_atom": 2.7, "centre_eV": -4.85, "lower_mark_eV": -10.3, "upper_mark_eV": -1.6}}, "states_at_the_fermi_level_per_eV_per_atom": 0.25, "mean_states_per_eV_per_atom_in_ranges_from_the_fermi_level": {"−1.5 to 0 eV": 0.5, "−0.3 to 0 eV": 0.44, "0 to 0.3 eV": 0.17, "0 to 1.5 eV": 0.33}, "shares_at_the_fermi_level_percent": {"Cr 3d": 59, "Ti 3d": 21, "Si 3p": 13, "the rest": 7}, "states_at_the_fermi_level_per_eV_per_atom_of_its_element": {"Ti 3d": 0.47, "Cr 3d": 0.67, "Si 3p": 0.051}}, "ground_state": {"method": "r²SCAN", "program": "our DFT code", "energy_above_hull_meV_per_atom": 73, "magnetic_order": "ferromagnetic", "kind_of_order_is_decided_in_this_method": false}, "repeats": [{"of": "the analysis of the shells", "report": ["Our own script projected VASP's r²SCAN states of our DFT code's structure on free atoms' orbitals, made orthogonal by Löwdin's method, so counts and shares are approximate.", "Filled states per atom, of the shells that this analysis covers, with their centre, and in brackets their mean energies around the 10% and the 90% mark: Ti 3d, 3.4 electrons at −2.14 eV (−6.71 to −0.34); Cr 3d, 5.5 electrons at −2.15 eV (−5.73 to −0.47); Si 3p, 2.7 electrons at −4.86 eV (−10.33 to −1.58).", "Energies are from the Fermi level, and states are counted down to −17 eV. A shell may have gaps between its marks, and a little weight in a distant band can pull either one far out."]}, {"of": "the analysis of the Fermi level", "report": ["Our own script projected VASP's r²SCAN states of our DFT code's structure on free atoms' orbitals, made orthogonal by Löwdin's method, so counts and shares are approximate.", "States at the Fermi level, per eV and per atom of each element: Ti 3d 0.471, Cr 3d 0.674 and Si 3p 0.051. So the states there are 21% Ti 3d, 59% Cr 3d, 13% Si 3p and 7% in other orbitals.", "All the states, of both spins, per eV and atom: 0.254 at the Fermi level. Below it they average 0.438 over 0.3 eV and 0.501 over 1.5 eV, and above it 0.167 and 0.335.", "Within 1.5 eV of the Fermi level, and averaged over about 0.1 eV, that density is highest (0.78) at the lower end of that range. It is lowest (0.16) at +0.15 eV."]}], "notes_on_the_results": {"notes": ["Within 1.5 eV of the Fermi level the density of states, per eV and atom and averaged over about 0.1 eV, is highest (0.78) at the lower end of that range. Within 1.5 eV of the Fermi level it is lowest (0.16) at +0.15 eV.", "The remaining notes are on the crystal's structure and ground state.", "The magnetic order is undecided, since the lowest states are too close to rank with confidence."]}, "run_times": {"this_property": ["Our DFT code, r²SCAN single point with density of states (9 atoms, 486 k-points, 3,179-point k-mesh for the density of states, spin-polarised): 70 s on 16 vCPUs (AMD EPYC)."]}}